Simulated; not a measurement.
{"fragment": "COOH", "formula": "CHO2", "covered_by": "Me-amd*, 4 in the cell, or 2.5 a nm²", "abbreviations": {"Me-amd": "N,N'-dimethylacetamidinate, C4H9N2"}, "face": "Rh(111)", "about": "Part of a network of reactions for the thermal atomic layer deposition of Rh on itself. The slab was cut from the crystal at rev-vdW-DF2's lattice (a = 3.811 Å), and is 6.6 Å thick, with its lowest 50% of atoms held. In rev-vdW-DF2's tests of this slab with Cl, CO and an adatom, a finer k-mesh than the energies' moved an energy of adsorption by up to 0.01 eV (0.6%), a wider cell (where the site was the same) by 0.04 eV (2.1%), and more held layers by 0.06 eV (3.0%), where the percentages are of those energies' mean size. The clean slab has no moment in rev-vdW-DF2, but r²SCAN+rVV10 has a magnetic state that is 3 meV an atom lower, which isn't used.", "method": "Plane-wave PAW DFT in our DFT code. rev-vdW-DF2 made the structures and vibrations, from starts that learned potentials proposed, and r²SCAN+rVV10, optB88-vdW and RPBE are single points on those structures. optB88-vdW is close kin to rev-vdW-DF2, so their agreement shows little. RPBE has no dispersion, so it binds large fragments too weakly, to the slab and to each other. A star marks what is adsorbed. Energies are electronic, with no zero-point energy unless they say so. PET-MAD ran with D3 dispersion. The slab is Rh100, with its lowest 50 atoms held, in a cell of 1.57 nm² by 25 Å, with a dipole correction. Its k-mesh is 2×2 shifted for structures and 3×3 for energies, which are extrapolated from a Gaussian smearing of 0.2 eV. Each energy had a search for lower electronic states. rev-vdW-DF2's also tested for a magnet, and the other methods have spin only where it found one. In a bond or a structure the slab's atoms are marked (s) and the layer's (l), and z is from the slab's highest atom under the layer alone. Atoms count as bonded within 1.22 times the sum of their covalent radii plus 0.1 Å, and hollows of different stacking aren't told apart. Wavenumbers are with the slab held still, so by the reduced mass the stretch of a bond to one of its atoms is too low, by up to about half where that atom is much the lighter. The layer is held still too, so the stretch of a heavy atom's bond to one of its light atoms can be several times too low. The layer's copies are spectators, and whatever the equation names is added to them. Every structure has that same count, which stay whole on the slab but are arranged anew, and its energy is taken against the layer alone, as its own search arranged it, which needn't be the lowest way. What is added can squeeze the spectators into the rest of a small cell, which can cost more than on a wide face at this coverage. Only a metal atom that is added, bare or in a complex, may bond to spectators, and not if one of its ligands is their like. Any other bond to one counts as another species, and so as another step. Whether such a layer would form, or last at a process's temperature, isn't tested here.", "the_layer_alone_in_rev-vdW-DF2": {"copies_by_their_bonds": {"N to 1 Rh (×2)": 4}}, "known_errors": ["Against 9 binding energies of H, O and small molecules on Ru, Rh and Ir, derived from measurements, the mean absolute error was 0.33 eV (29% of the mean size) in rev-vdW-DF2, 0.49 (43%) in r²SCAN+rVV10, 0.33 (29%) in optB88-vdW and 0.29 (25%) in RPBE. In rev-vdW-DF2, all of them were too strong. RPBE's error is mostly that of NH₃ and two alkanes, which it binds too weakly or not at all. In rev-vdW-DF2, 7 differences between them of over 0.2 eV (0.61 on average) were 25% off, and 100% had the right sign. So rev-vdW-DF2 missed our pass mark (0.2 eV and 25%, with differences under 50% off and 85% right in sign). Trends between faces are barely tested. No measured case had a halogen, a precursor or a large ligand, or was on Mo or a compound.", "That check is of clean faces. Among spectators only two values were checked, water's binding among O on Ru and CO's barrier to burning among O on Rh (with 0.44 of a layer, against the measured 0.5), and the mean absolute error was 0.18 eV (20% of the mean size) in rev-vdW-DF2, 0.33 (37%) in r²SCAN+rVV10, 0.18 (21%) in optB88-vdW and 0.27 (30%) in RPBE. These are too few for a pass.", "A lower arrangement may exist. A fragment that is no step's reactant has seldom had such a start.", "Of 161 random states and tops on covered faces, a search twice as long from another seed found one lower by over 0.1 eV for 29 (18%), by 1.12 eV at most, and only a higher one for 25. It found one for 1 of the 2 that had none.", "In 14 random cases with no spin in the narrower cells, VASP's r²SCAN+rVV10 gave the saddles' heights over their two ends within 0.008 eV of this program's on average (1.0% of their mean size), and 0.04 eV at worst."], "search": "The learned potential PET-MAD relaxed 73 starts, and then 32 changes to the lowest. Another learned potential relaxed the lowest again. DFT relaxed 4 of the proposed structures.", "reaction": "2 H2O(g) + CH4(g) → COOH* + 3.5 H2(g)", "its_energy_eV": {"covered": {"rev-vdW-DF2": 0.88, "r²SCAN+rVV10": 0.89, "optB88-vdW": 0.75, "RPBE": 2.11, "range": "1.36 eV, 117% of their mean size (0.14 eV without RPBE)", "signs": "agree"}, "clean": {"rev-vdW-DF2": 1.16, "r²SCAN+rVV10": 1.21, "optB88-vdW": 1.09, "RPBE": 2.01}}, "rise_from_the_clean_face_eV": {"rev-vdW-DF2": -0.28, "r²SCAN+rVV10": -0.32, "optB88-vdW": -0.34, "RPBE": 0.1, "range": "0.44 eV, 169% of their mean size (0.06 eV without RPBE)", "signs": "differ, but only by RPBE's"}, "in_rev-vdW-DF2": {"bonded": "O to 1 Rh; C to 1 Rh", "bonded_on_the_clean_face": "O to 1 Rh; C to 1 Rh", "bonds_to_the_slab_Å": {"O1–Rh(s)": [2.2], "C2–Rh(s)": [1.97]}, "own_bonds_Å": {"O1–C2": 1.26, "C2–O3": 1.34, "O3–H4": 1.0}, "bader_charge_e": -0.35, "bader_charges_e": {"O1": -1.1, "C2": 1.28, "O3": -1.12, "H4": 0.58}, "work_function_eV": {"the_layer_alone": 3.09, "with_it": 3.23}, "wavenumbers_cm-1": "93 151 177 289 330 494 703 816 1123 1285 1465 3089", "to_the_nearest_spectators_Å": ["H4–N(l) 1.88", "O1–C(l) 2.97", "O1–H(l) 3.02"], "structure_Å": "O1 0.00 0.00 2.02; C2 0.58 -1.10 1.81; O3 0.79 -1.88 2.88; H4 1.32 -2.67 2.53; Rh(s) -0.22 0.65 -0.08; Rh(s) 1.11 -1.64 -0.01; N(l) 2.68 -3.88 2.07; C(l) -0.16 2.89 2.67; H(l) -2.58 -1.14 3.09"}, "notes": ["Some of the clean face's values are from a cell of another width."], "run_times": ["a search for a fragment's layers with the learned potential PET-MAD (220 atoms): 6,507 s on 16 vCPUs (AMD EPYC).", "anneals by molecular dynamics, and relaxations with a learned potential, and not DFT (160 atoms): 91 s on one shared H100.", "relaxations with a learned potential, and not DFT, 2 runs (160 to 164 atoms): 2 to 3 s each on one shared H100.", "rev-vdW-DF2 relaxation of a slab in our DFT code, 8 runs (160 to 164 atoms): 304 to 689 s each on 16 vCPUs (AMD EPYC, Intel Xeon).", "rev-vdW-DF2 single point on a slab in our DFT code, with a search for lower electronic states, 3 runs (160 to 164 atoms): 145 to 1,406 s each on 16 vCPUs (AMD EPYC, Intel Xeon).", "a search for a fragment's poses with the learned potential PET-MAD (104 atoms): 664 s on 16 vCPUs (AMD EPYC).", "a search for a fragment's poses among spectators with the learned potential PET-MAD (164 atoms): 1,278 s on 16 vCPUs (Intel Xeon).", "r²SCAN+rVV10 single point on a slab in our DFT code, with a search for lower electronic states, 2 runs (160 to 164 atoms): 426 to 1,017 s each on 16 vCPUs (AMD EPYC, Intel Xeon).", "optB88-vdW single point on a slab in our DFT code, with a search for lower electronic states, 2 runs (160 to 164 atoms): 123 to 211 s each on 16 vCPUs (AMD EPYC, Intel Xeon).", "RPBE single point on a slab in our DFT code, with a search for lower electronic states, 2 runs (160 to 164 atoms): 121 to 175 s each on 16 vCPUs (AMD EPYC, Intel Xeon).", "rev-vdW-DF2 force constants of an adsorbate by finite differences in our DFT code (164 atoms): 1,637 s on 16 vCPUs (Intel Xeon)."]}